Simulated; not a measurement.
{"formula": "BaCaCuF7", "space_group": "P2_1/c", "property": "relaxed structure and formation energy", "method": {"name": "r²SCAN", "program": "dft", "known_error": "On oxides and halides in our tests, it missed measured formation enthalpies by 0.07 eV per atom and volumes by 1% on average. Its competing phases and elements may have used any of our builds. Put on one zero, their energies agreed within 0.13 meV per atom in nine of ten, but about one magnetic run in fifty ended in another state."}, "notes": ["The hull is built from a list of measured and predicted phases of these elements, in the same method. Most of those were relaxed by a learned potential and then loosely by DFT, which in a few left the potential's cell as it was.", "In our tests the cohesive energies of 22 transition metals missed by 0.4 eV per atom on average, and a compound carries its elements' errors in proportion.", "A label such as F1 counts that element's sites, in the structure's order.", "The formation energy is relative to bcc Ba, fcc Ca, fcc Cu and F₂ molecules.", "r²SCAN can choose the wrong magnetic order, or give one to a crystal that really has none."], "caution": "Some of these results are doubtful; see the notes after them.", "structure": {"cell": {"a": 5.484, "b": 10.86, "c": 9.375, "beta": 92.14}, "sites": [["Ba", "4e", 0.232, 0.1529, 0.4805], ["Ca", "4e", 0.2251, 0.5768, 0.3619], ["Cu", "4e", 0.3085, 0.655, 0.6972], ["F", "4e", 0.0305, 0.732, 0.7736], ["F", "4e", 0.1123, 0.5266, 0.1438], ["F", "4e", 0.1426, -0.0213, 0.1086], ["F", "4e", 0.2291, 0.7406, 0.5273], ["F", "4e", 0.4136, 0.1048, 0.9058], ["F", "4e", 0.3998, 0.5563, 0.8532], ["F", "4e", 0.5036, 0.7126, 0.2717]], "relaxed_in": "r²SCAN", "before_relaxation": {"source": "a calculated one from the Materials Project", "space_group": "P2_1/c", "cell": {"a": 5.689, "b": 10.484, "c": 9.961, "beta": 92.07}, "sites": [["Ba", "4e", 0.238, 0.1666, 0.4939], ["Ca", "4e", 0.2079, 0.5908, 0.3209], ["Cu", "4e", 0.3095, 0.6231, 0.6895], ["F", "4e", 0.0336, 0.7035, 0.7619], ["F", "4e", 0.1081, 0.5419, 0.1163], ["F", "4e", 0.162, 0.0326, 0.1302], ["F", "4e", 0.2162, 0.7025, 0.5201], ["F", "4e", 0.4028, 0.0807, 0.8942], ["F", "4e", 0.4122, 0.5408, 0.8527], ["F", "4e", 0.4889, 0.7282, 0.2515]]}}, "values": {"formation_energy_eV_per_atom": -3.226, "energy_above_hull_meV_per_atom": 16, "cohesive_energy_eV_per_atom": 4.64, "band_gap_eV": 1.89, "gap_is_direct": false, "least_direct_gap_eV": 1.95, "density_g_per_cm3": 4.45, "volume_Å3_per_atom": 13.95, "magnetic_order": "antiferromagnetic", "kind_of_order_is_decided_in_this_method": true, "net_moment_μB_per_formula_unit": 0.0, "dimensions_of_bonding": 3, "is_polar": false, "nearest_neighbours_Å": {"Cu–F": 1.87, "Ca–F": 2.18, "Ba–F": 2.58}, "neighbours": {"Ba": "11 F at 2.58 to 3.18 Å", "Ca": "8 F (7 at 2.18 to 2.46 and 1 at 2.91 Å) [1 more F at 3.27 Å]", "Cu": "6 F at 1.87 to 1.91 Å [CuF₆ octahedron, angles 83 to 99°]", "F1 and F7": "1 Cu at 1.90 to 1.91 Å, 1 Ca at 2.31 to 2.46 Å and 2 Ba at 2.89 to 3.06 Å", "F2": "1 Ca at 2.18 Å and 2 Ba at 2.58 Å", "F3": "1 Cu at 1.89 Å and 2 Ca at 2.31 and 2.45 Å", "F4": "1 Cu at 1.88 Å, 1 Ca at 2.36 Å and 2 Ba at 2.78 and 3.18 Å", "F5": "1 Cu at 1.91 Å, 2 Ca at 2.26 and 2.91 Å and 1 Ba at 2.91 Å", "F6": "1 Cu at 1.87 Å and 2 Ba at 2.72 and 2.74 Å"}, "shortest_distances_of_other_pairs_Å": {"Ca–Cu": 3.27, "Ba–Cu": 3.71}, "lowest_mixture_of_other_formulas": [{"formula": "Ba3Cu2F12", "space_group": "Pnnm", "share_of_atoms": 0.567, "formation_energy_eV_per_atom": -3.083, "structure_is_by_analogy": true}, {"formula": "CaF2", "space_group": "Fm-3m", "share_of_atoms": 0.3, "formation_energy_eV_per_atom": -4.245, "structure_is_from": "the Materials Project"}, {"formula": "CuF3", "space_group": "R-3c", "share_of_atoms": 0.133, "formation_energy_eV_per_atom": -1.662, "structure_is_from": "our own calculations"}], "energy_above_that_mixture_meV_per_atom": 16}, "notes_on_the_results": {"notes": ["DFT reaches this structure both by itself and after a learned potential has taken the relaxation's first steps. No distortion of lower symmetry was looked for, except any that an order of spins or orbitals brings, so the crystal may be unstable against one.", "The crystal's relaxation moved far from the starting structure.", "Through its 11 F, Ba shares faces with 1 Ca and 1 Cu, edges with 4 Ba, 2 Ca and 2 Cu, and corners with 2 Ba, 3 Ca and 2 Cu. Through its 8 F, Ca shares faces with 1 Ba and 1 Cu, edges with 2 Ba, 2 Ca and 1 Cu, and corners with 3 Ba and 2 Cu. Through its 6 F, Cu shares faces with 1 Ba and 1 Ca, edges with 2 Ba and 1 Ca, and corners with 2 Ba and 2 Ca.", "Another structure of this formula, one from the Materials Project in space group P2_1/c too but with its atoms arranged differently, lies 54 meV per atom above the crystal.", "The band gap is indirect, from Γ to the zone-boundary point k = (0.5, 0.5, 0). The least direct gap lies at a point near k = (0.24, 0.14, 0.05). Here k is in the reciprocal axes of the conventional cell.", "Without a U, the gap in r²SCAN of a compound with moments on an open d shell can be several times too narrow."]}, "run_times": {"relaxation_and_ground_state": ["The learned potential PET-MAD, first guess at the structure, which DFT may not use (40 atoms): 19 s on 4 vCPUs (AMD EPYC).", "r²SCAN single point, 24 runs: from 13 s (40 atoms, 20 k-points, spin-polarised, light settings) to 1.8 min (40 atoms, 72 k-points, spin-polarised) on 16 vCPUs, summing to 12 min.", "r²SCAN single point, 2 runs (40 atoms, 20 k-points, light settings): 23 to 25 s each on 4 vCPUs (AMD EPYC).", "r²SCAN relaxation, 6 runs (40 atoms): from 17 s (12 k-points, spin-polarised, 2 steps) to 52 s (20 k-points, spin-polarised, 9 steps) on 16 vCPUs, summing to 2.7 min.", "r²SCAN single point with band energies, 2 runs (40 atoms, 72 k-points, spin-polarised): 1.9 min (bands at 34 k-points) and 2.8 min (bands at 75 k-points) on 16 vCPUs (AMD EPYC).", "Together these used 5.2 vCPU-hours."]}}